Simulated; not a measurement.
{"formula": "YF3", "space_group": "P-3c1", "property": "point defect", "of": {"defect": "Ca on Y's site"}, "method": {"name": "r²SCAN supercell at one k-point, searched from several starting structures in PBEsol, relaxed in VASP, given its energies by single points in our DFT code, corrected for its size, and set against HSE06's band edges", "program": "VASP 6.6.1 for the supercells' structures, with our DFT code for their energies, our DFT code for the band edges and the permittivity, and pydefect 0.10.1 for the correction", "known_error": "Twenty-four acceptors' levels were 0.26 eV from measured ones on average, and mostly too deep, and localised holes were up to 0.8 eV too deep; formation energies were 0.5 eV off for Schottky and Frenkel pairs, nearly all in halides, and a like calculation of neutral oxygen vacancies was 0.8 eV off. All those tests but the oxygen vacancies' had VASP's energies for the supercells, and not our DFT code's. The cells weren't relaxed again in our DFT code, which would usually change the energies only slightly. A capture's relaxation and emission peak are more sensitive to that."}, "notes": ["Charges from +1 to −1 were calculated, in a supercell of 72 atoms whose images lie 9.7 Å apart. There, at one mean-value k-point, away from Γ, VASP relaxed eight defect structures with PBEsol, and then, with r²SCAN, the best at each charge that the defect held. A relaxation stops, often at its first step in the second functional, once it is predicted to gain under 4 meV more in the first or 8 meV in the second, and that gain is counted. One that runs out of steps may have up to 50 meV left. The size correction (after Kumagai and Oba) uses a static permittivity of 12.5 to 14.4 by axis.", "The remaining notes are on the crystal's structure and ground state.", "A real form can lie above another if it is made at high pressure or temperature. DFT can also misrank two forms, as r²SCAN puts rutile above anatase, and hcp Co above bcc.", "The gap of a halide in r²SCAN is typically 25 to 35% too narrow, by our tests."], "caution": "Some of these results are doubtful; see the notes after them.", "values": {"host_band_gap_eV": 10.02, "stable_charges": [0, -1], "further_charges_may_be_stable": true, "transition_levels": [{"charges": "0/-1", "above_valence_band_eV": 2.07, "below_conduction_band_eV": 7.95, "kind": "hole localised at the defect"}], "formation_energy_with_fermi_level_at_valence_band_top_eV": {"0": 0.95, "-1": 3.02}, "formation_energy_with_fermi_level_in_mid_gap_eV": -1.99, "growth_for_these_energies": {"favours_the_defect": "most", "chemical_potentials_from_elements_at_0_K_eV": {"Ca": -10.55, "Y": -14.57}, "in_equilibrium_with": ["F₂ gas at 1000 K and 1 bar", "solid CaF₂ from the Materials Project"]}, "unpaired_electrons": {"0": 1, "-1": 0}, "capture_of_a_carrier": {"charge_before": 0, "captures": "electron", "zero_phonon_line_eV": 7.95, "relaxation_energy_eV": 2.93, "mean_phonon_energy_meV": 52, "huang_rhys_factor": 56.5, "classical_barrier_to_nonradiative_capture_eV": 2.15, "emission_peak_if_radiative_eV": 5.02, "emission_width_at_300_K_eV": 1.05}}, "structure": {"cell": {"a": 6.765, "c": 6.95}, "sites": [["Y", "6f", 0.3458, 0, 0.25], ["F", "2a", 0, 0, 0.25], ["F", "4d", "1/3", "2/3", 0.1822], ["F", "12g", 0.0675, 0.3742, 0.9211]], "relaxed_in": "r²SCAN", "starting_structure": "a calculated one from the Materials Project"}, "ground_state": {"method": "r²SCAN", "program": "our DFT code", "energy_above_hull_meV_per_atom": 27, "magnetic_order": "none"}, "notes_on_the_results": {"notes": ["Aligned by the mean electrostatic potential, HSE06's valence-band top lies 1.08 eV below r²SCAN's, and its conduction-band bottom 0.48 eV above r²SCAN's, whose gap is 8.46 eV with the supercell's settings. Unless it is said below, a deep level stays put while those edges move, so its depth changes by that edge's shift.", "The formation energies and levels are from single points in our DFT code with r²SCAN, at the same k-point, on the structures that VASP relaxed: the perfect cell's and the defect's at a charge of −1, and also as the trapped hole distorts it. The elements' energies are our DFT code's too, as the chemical potentials are. The structures, the spins, the orbitals that decide which states count and the relaxation that follows a capture are VASP's. So are r²SCAN's own gap and band edges above, and the energy by which the perfect crystal traps a carrier, which therefore compares only roughly with the energies here.", "At the level (0/−1) the hole is localised on a pair of F that were 2.55 Å apart. Its energy is taken from the orbital that it empties, in the distorted cell with that orbital filled, since r²SCAN would spread it out, and moves with the valence-band top from r²SCAN to HSE06. It isn't known whether the defect can turn positive, since no starting structure put a second hole into the first one's distortion.", "At a charge of −1, it has 9 F at 2.30 to 2.62 Å, where Y had 9 F at 2.26 to 2.47 Å. At a charge of 0 the defect has the localised hole. It is shared by two F, which close from 2.55 to 1.93 Å and hold 56% and 38% of its orbital.", "At a charge of 0 the defect can capture an electron from the conduction-band bottom, which frees 7.95 eV. The atoms then move, by 6.4 amu^½ Å in mass-weighted distance, and give 2.93 eV to phonons, so the emission peaks at 5.02 eV. Of that relaxation, 0.66 eV is the correction for the cell's size, mostly for the ions' polarisation beyond it. The motion and its forces are only those within the cell. By the forces that set off that motion, the phonons' mean energy is 52 meV, and so the Huang–Rhys factor is 56. That makes the band 0.92 eV wide at half its height in the cold, and 1.05 eV at 300 K. The two states' parabolas cross 2.2 eV up, which is the classical barrier to capture without light. Any error in HSE06's gap passes into these energies. Stiff modes rule the phonons' mean energy, so the Huang–Rhys factor is a lower bound. The electron is taken from its band's edge, though by this method it first traps itself in this crystal, by 1.18 eV, which would lower the zero-phonon line by as much. In our tests in GaN, this method's emission peaks were 0.15 to 0.9 eV too low.", "By this method a hole also traps itself in the perfect crystal, by 1.73 eV, so no more than the rest of its depth binds it to the defect.", "F₂ is taken as no richer than at 1000 K and 1 bar, and all else is at 0 K. With the Fermi level less than 7.00 eV below the conduction-band bottom its energy is below zero, so it would form until it had pushed the Fermi level back.", "Only the nearest neighbours are listed, so longer bonds may be left out. HSE06 often makes so wide a gap too narrow, by a few tenths of an eV or, in the widest, by over 2 eV, so levels may lie further from one edge or both than is given, and one just inside the true gap may be missed. The edges' error also passes into the formation energies of charged states, and of those with a shallow or localised carrier.", "The remaining notes are on the crystal's structure and ground state.", "The crystal lies 27 meV per atom above another structure of this formula, a measured one (COD 4124705) in space group Pnma."]}, "run_times": {"this_property": ["Our DFT code, r²SCAN single point, 4 runs: from 8 s (24 atoms, 48 k-points) to 13 s (72 atoms, 1 k-point, charged cell) on 4 vCPUs (Intel Xeon), summing to 42 s.", "Our DFT code, HSE06 single point (24 atoms, 18 k-points): 24 s on 16 vCPUs (AMD EPYC).", "Our DFT code, r²SCAN single point with band energies, 2 runs (24 atoms, 5×5×5 k-mesh): 8 s (bands at 4 k-points) and 11 s (bands at 13 k-points) on 4 vCPUs.", "Our DFT code, r²SCAN DFPT Γ-point phonons, permittivity and Born charges with their ground state (24 atoms, 48 k-points, further k-points of its own for the field's response): 49 s on 16 vCPUs (AMD EPYC).", "pydefect, finite-size charge corrections, 18 runs: 2 to 4 s each on 4 vCPUs, summing to 53 s.", "Its runs, timed or not, include those on the perfect crystal, and any on an element, but not those behind its hull of competing phases."]}}